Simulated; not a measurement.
{"formula": "Cs3KH4", "space_group": "Cmmm", "property": "band gap", "method": {"name": "HSE06, without phonons or spin–orbit coupling, but for the values that name the coupling", "program": "dft", "known_error": "In our tests on 150 semiconductors to which it gave 1 to 4 eV, HSE06 missed the measured gap by 0.3 eV on average, and was up to about 1 eV too narrow in ionic ones."}, "notes": ["Coordinates of k are in the reciprocal axes of the conventional cell."], "values": {"band_gap_eV": 3.01, "gap_type": "indirect, but nearly direct", "valence_top_at": "zone-boundary point k = (0, 1, 0.5)", "conduction_bottom_at": "Γ", "least_direct_gap_eV": 3.02, "least_direct_gap_at": "Γ", "band_gap_with_spin_orbit_eV": 3.01}, "structure": {"cell": {"a": 8.731, "b": 12.285, "c": 4.314}, "sites": [["Cs", "2a", 0, 0, 0], ["Cs", "4f", 0.25, 0.25, 0.5], ["K", "2b", 0.5, 0, 0], ["H", "4h", 0.268, 0, 0.5], ["H", "4i", 0, 0.2603, 0]], "relaxed_in": "r²SCAN+rVV10", "starting_structure": "a calculated one from the Alexandria database"}, "ground_state": {"method": "r²SCAN+rVV10", "program": "dft", "energy_above_hull_meV_per_atom": 22, "band_gap_eV": 2.34, "magnetic_order": "none"}, "notes_on_the_results": {"notes": ["Spin–orbit coupling doesn't change the gap in r²SCAN on this structure, and so is taken not to change HSE06's."]}, "run_times": {"this_property": ["HSE06 single point with band energies (8 atoms, 54 k-points, bands at 2 k-points): 10 s on 16 vCPUs (Intel Xeon).", "r²SCAN single point, 2 runs (8 atoms): 9 s (54 k-points) and 13 s (180 k-points) on 4 vCPUs (Intel Xeon).", "r²SCAN single point with band energies, 2 runs (8 atoms, 54 k-points): 13 s (bands at 21 k-points) and 18 s (bands at 72 k-points) on 4 vCPUs (Intel Xeon).", "r²SCAN+SOC single point with band energies (8 atoms, 54 k-points, with a search for the band edges over many further k-points): 11 s on 16 vCPUs (Intel Xeon).", "Together these used 9.1 vCPU-minutes.", "Of these, the runs added for a study of the band edges with spin–orbit coupling (methods run: r²SCAN, r²SCAN+SOC) used 6.5 vCPU-minutes.", "A calculation may also rest on runs that weren't added for it."]}}